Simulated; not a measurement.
{"formula": "NiGa", "space_group": "Pm-3m", "property": "Raman spectrum", "method": {"name": "harmonic modes at Γ, from force constants by perturbation theory in r²SCAN", "program": "The DFT code, with our own scripts for the modes and their symmetries", "known_error": "In our tests on 8 metals, half of 23 measured Raman lines were met within 2.1%, but three were 13 to 15% off."}, "notes": ["The k-points can move a metal's low modes far: in our tests a denser mesh raised one by half in one metal, and made a large imaginary one real in another.", "The remaining notes are on the crystal's structure and ground state.", "A real form can lie above another if it is made at high pressure or temperature. DFT can also misrank two forms, as r²SCAN puts rutile above anatase, and hcp Co above bcc."], "values": {"lines_allowed_by_symmetry": 0, "strongest_line_cm-1": null, "strongest_line_percent_of_area": null, "strongest_line_efficiency_1e-9_per_cm_per_sr": 0, "total_efficiency_1e-9_per_cm_per_sr": 0, "lines": [], "optical_modes_by_where_symmetry_allows_them": {"infrared": "T1u"}}, "structure": {"cell": {"a": 2.878}, "sites": [["Ni", "1a", 0, 0, 0], ["Ga", "1b", 0.5, 0.5, 0.5]], "relaxed_in": "r²SCAN", "starting_structure": "a measured one from the Crystallography Open Database"}, "ground_state": {"method": "r²SCAN", "program": "dft", "energy_above_hull_meV_per_atom": 41, "magnetic_order": "none"}, "notes_on_the_results": {"notes": ["There is no first-order Raman line. Weaker scattering by pairs of phonons isn't calculated.", "A separate calculation of its harmonic spectrum, by frozen waves, found no imaginary mode at its own wavevectors.", "The remaining notes are on the crystal's structure and ground state.", "The crystal lies 41 meV per atom above another structure of this formula, one built by analogy with a form of NiIn, in space group P6/mmm."]}, "run_times": {"this_property": ["r²SCAN DFPT Γ-point phonons with their ground state (2 atoms, 8,788 k-points): 33 s on 16 vCPUs (AMD EPYC)."]}}